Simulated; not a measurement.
{"formula": "TaMoRh6", "space_group": "P4/mmm", "property": "Bader charges", "method": {"name": "r²SCAN, with Bader's analysis of the density", "program": "our DFT code", "known_error": "In our tests on over 100 crystals, our DFT code's and VASP's mean charges of an element differed by 0.01 e in the median, and by about 0.3 e at most, in perchlorates, where our DFT code's match a calculation with all the electrons."}, "notes": ["A Bader charge is not an oxidation state: in a salt it's usually smaller, and in an alloy it also counts how the atoms share the space.", "Our own script averages the atoms' charges, and gives any maximum of the density on a bond between two like atoms of a non-metal or metalloid to those atoms.", "Electrons between the atoms, as in an electride, count as an atom's unless the density has a maximum there.", "The values leave out spin–orbit coupling."], "values": {"mean_charges_e": {"Ta": 1.58, "Mo": 1.04, "Rh": -0.44}, "mean_basin_volumes_Å3": {"Ta": 12.2, "Mo": 12.6, "Rh": 14.9}}, "structure": {"cell": {"a": 5.442, "c": 3.845}, "sites": [["Ta", "1a", 0, 0, 0], ["Mo", "1c", 0.5, 0.5, 0], ["Rh", "2f", 0, 0.5, 0], ["Rh", "4k", 0.2536, 0.2536, 0.5]], "relaxed_in": "r²SCAN", "starting_structure": "a calculated one from the Alexandria database"}, "ground_state": {"method": "r²SCAN", "program": "our DFT code", "energy_above_hull_meV_per_atom": 28, "magnetic_order": "none"}, "run_times": {"this_property": ["Our DFT code, r²SCAN single point with Bader charges (8 atoms, 784 k-points): 33 s on 4 vCPUs (Intel Xeon)."]}}